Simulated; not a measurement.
{"subject": "A step of wet etching: the Si–O bond of Si(CH₃)(OH)₂–OSiH₃, attacked in water by H₃PO₄, with no further water molecules", "context": "The cluster is a free molecule that stands for one site of a low-k organosilicate, with no lattice to hold it. The etchant is met in hot phosphoric acid. Clusters and etchants are crossed systematically, so this needn't be a workable etch, and one step's rate isn't a film's etch rate.", "cluster_smiles": "C[Si:1](O)(O)[O:2][SiH3]", "etchant_smiles": "[OH:3]P(O)(O)=O", "numbered_atoms": "1 is the centre, 2 leaves it, and 3 or an atom like it attacks. Protons on N, O, S and halogens are free to move, so the names are of the starting forms.", "total_charge": 0, "method": {"search": "A learned potential (OrbMol-v2), with a correction for the solvent that we fitted to DFT, searched at random for the complexes, intermediates and saddles, with protons passing directly or by way of the other molecules. It kept only paths on which the named etchant breaks the named bond, though a water may bind the centre too, and which leave the cluster's other bonds whole. So an attack by another of the molecules, on another bond or on a capping group may be faster. Most of that search ran on a quicker network that we taught to copy the potential, which then refined the lowest. All structures are closed shells, so no path by way of radicals, or of the solid's own electrons and holes, was searched.", "structures_and_vibrations": "B3LYP-D4 in PySCF, in a C-PCM continuum of water with SMD's radii (but at least 2 Å for metals), then converged the lowest candidates, followed each saddle downhill to both its ends by relaxations in short steps, and gave the vibrations, by differences of its forces. Its basis is def2-SVP on H to F, and def2-TZVP on heavier atoms without the main groups' f functions, with diffuse functions on N, chalcogens and halogens. Every structure, vibration and energy here is from DFT or beyond. ", "energies": "Final energies are single points by PySCF, in the def2-TZVPD basis with density fitting, in SMD's continuum of water at 25 °C, with SMD18's radii for Br and I and at least 2 Å for each metal. Elements past Kr have def2's scalar-relativistic core potentials, and there is no other relativity, no spin–orbit coupling and no counterpoise correction. The second continuum is C-PCM, with 1.2 times the van der Waals radii (1.32 Å for H, and at least 2.4 Å for metals) and no surface tensions. The values in a vacuum are on the same structures. There most ions with two or more negative charges don't bind their last electrons, which only the basis holds in. CCSD(T) is a composite estimate of its basis limit in a vacuum, with ωB97M-V's solvation energy added: Hartree–Fock in quadruple zeta, MP2's correlation extrapolated from triple and quadruple zeta (both by PySCF), and Psi4's DLPNO-CCSD(T) less its local MP2 in triple zeta, with its normal cut-offs, but for a tight one on pairs and looser ones on triples. The bases are jun-cc-pV(n+d)Z for H, B to F and Al to Cl, cc-pwCVnZ for the d block, and aug-cc-pwCVnZ less its highest diffuse shell for the heavier p block, with core potentials from Cu on. The d block's outer cores and the heavier p block's d shells are correlated, and other cores are frozen. On 14 small reactions of ours, the local approximation was 0.014 eV (0.6% of their mean size) from canonical CCSD(T) on average, and at most 0.04 eV (3%), and bound every complex a little too weakly.", "charges_and_bond_orders": "Charges, Wiberg's bond orders (both in intrinsic atomic orbitals) and frontier levels are ωB97M-V's in SMD. Atoms are numbered by their lines in that point's own structure, and angles are in degrees.", "free_energies": "A free energy adds to each method's energy the zero-point and thermal terms of a rigid rotor and harmonic oscillator, with Grimme's free-rotor entropy for soft modes, at 1 mol/L. Each state is the lowest arrangement that was found for it, with no symmetry number or entropy of conformers, so values are for one bond. Changes of conformer and of hydrogen bonds, the moves of protons away from an intermediate's centre or within the reactants' and products' complexes, and a metal's uptake of water are all taken to be fast.", "barriers_and_rates": "The barrier is the largest rise in free energy along the path, from the separate reactants, their complex, or any intermediate that is reached before that rise's top. B3LYP-D4, with estimated thermal terms, judges which minima off the path are so reached. But where such a minimum seemed deep enough to raise the barrier, and its way in lay within about 30 kJ/mol of that top, ωB97M-V at 25 °C settles it for all methods. Every method's barrier is along the path that is lowest by ωB97M-V, which needn't be its own lowest. Rates are Eyring's, with no tunnelling or recrossing. The continuum is that of pure water at 25 °C at every temperature, which is a rough stand-in for a hot or concentrated bath, and its own entropy is counted in the energy. Bringing molecules together costs a gas's entropy here, so a barrier from the separate reactants probably grows too fast with temperature, by roughly 15 kJ/mol in 100 K, and these rates give no reliable activation energy."}, "known_errors": "These calculations missed their check against measurements, in every method. On 31 measured rates of molecules in water, ωB97M-V's barriers are 13 kJ/mol (17%) off on average, which is over a hundredfold in rate. It orders 49 of 53 clearly different pairs of molecules' rates rightly, but its differences are about as far off as the measured ones are large. Against 19 etch rates of Si, Ge and their compounds, each taken as one site's barrier, it's 27 kJ/mol (30%) off, and orders only 16 of 21 clear pairs rightly, so it doesn't predict selectivities. Its 22 activation energies are 30 kJ/mol (51%) too low on average. No molecule tested an oxidation, fluoride's attack on Si, or any bond of Si or Ge but Si–O, and nothing tested HfO₂, ZrO₂, a low-k film or any III–V compound but AlN. For Si–O bonds, ωB97M-V's barriers are 13 kJ/mol (19%) too high on average for four methylsiloxanes with H₃O⁺ and OH⁻, but 30 (30%) too low against six etch rates of silica. In our own tests, three new searches in place of the one, with an earlier and less thorough way of following them up, moved 102 barriers by 4 kJ/mol (6%) on average, 13 of them by over 10, and by at most 26. Converging and vibrating the structures again in a triple-zeta basis on every atom moved 21 smaller cases' barriers by 1.2 kJ/mol (1.4%) on average, and by at most 4. The forces leave out the grid's response. Adding it, on a finer grid, moved 34 structures' free energies by 0.3 kJ/mol on average (0.4% of a typical barrier), and by at most 3.", "separate_reactants": {"about": "The zero of every level is the cluster alone at 1 mol/L, and the etchant together with its waters at 1 mol/L, each in the continuum.", "cluster": {"centre": "Si2", "centre's_charge": 1.86, "centre's_neighbours": [{"atoms": "Si2–O5", "group": "O(Si), which leaves", "length_ang": 1.635, "bond_order": 0.72, "charge": -1.02, "hydrogen_bonds_accepted": 0}, {"atoms": "Si2–C1", "group": "CH₃", "length_ang": 1.839, "bond_order": 0.8, "charge": -0.94, "angle_from_the_leaving_atom": 112}, {"atoms": "Si2–O3", "group": "OH", "length_ang": 1.648, "bond_order": 0.75, "charge": -0.91, "hydrogen_bonds_accepted": 0, "angle_from_the_leaving_atom": 110}, {"atoms": "Si2–O4", "group": "OH", "length_ang": 1.653, "bond_order": 0.74, "charge": -0.92, "hydrogen_bonds_accepted": 0, "angle_from_the_leaving_atom": 104}], "highest_filled_eV": -10.98, "lowest_empty_eV": 0.73}, "etchant_with_its_waters": {"molecules": "H₃PO₄", "highest_filled_eV": -11.412}}, "mechanism": "direct: no adduct of the new group was found to lie on the path", "lowest_path_found": [{"point": "the reactants' complex", "molecules": "Si₂CH₈O₃ + H₃PO₄", "free_energy_at_25_C_kJ_per_mol": {"ωB97M-V": 9.6, "PBE0-D3(BJ)": 3.0, "r²SCAN-D4": 4.5, "LC-ωPBE-D3(BJ)": 7.4, "CCSD(T)": 9.6, "ωB97M-V in C-PCM": 8.8}, "energy_without_thermal_terms_by_ωB97M-V_kJ_per_mol": -44.1, "centre": "Si2", "centre's_charge": 1.86, "centre's_neighbours": [{"atoms": "Si2–O5", "group": "O(Si), which leaves", "length_ang": 1.625, "bond_order": 0.75, "charge": -1.01, "hydrogen_bonds_accepted": 0}, {"atoms": "Si2–C1", "group": "CH₃", "length_ang": 1.835, "bond_order": 0.82, "charge": -0.94, "angle_from_the_leaving_atom": 110}, {"atoms": "Si2–O3", "group": "OH", "length_ang": 1.66, "bond_order": 0.71, "charge": -0.86, "hydrogen_bonds_accepted": 1, "angle_from_the_leaving_atom": 110}, {"atoms": "Si2–O4", "group": "OH", "length_ang": 1.659, "bond_order": 0.71, "charge": -0.86, "hydrogen_bonds_accepted": 1, "angle_from_the_leaving_atom": 110}]}, {"point": "saddle 1", "what": "Between the two ends of its descents, Si2–O9 forms, Si2–O5 breaks and H20 moves from O7 to O5.", "unstable_mode_per_cm": "78i", "that_mode_mostly_changes": ["Si2–O5", "O7–H20", "Si2–O9"], "free_energy_at_25_C_kJ_per_mol": {"ωB97M-V": 99.0, "PBE0-D3(BJ)": 97.5, "r²SCAN-D4": 97.7, "LC-ωPBE-D3(BJ)": 96.5, "CCSD(T)": 104.1, "ωB97M-V in C-PCM": 97.1}, "energy_without_thermal_terms_by_ωB97M-V_kJ_per_mol": 36.8, "centre": "Si2", "centre's_charge": 1.8, "centre's_neighbours": [{"atoms": "Si2–O5", "group": "OH(Si), which leaves", "length_ang": 1.891, "bond_order": 0.42, "charge": -0.82, "hydrogen_bonds_accepted": 0}, {"atoms": "Si2–C1", "group": "CH₃", "length_ang": 1.856, "bond_order": 0.78, "charge": -0.94, "angle_from_the_leaving_atom": 103}, {"atoms": "Si2–O3", "group": "OH", "length_ang": 1.687, "bond_order": 0.72, "charge": -0.92, "hydrogen_bonds_accepted": 0, "angle_from_the_leaving_atom": 143}, {"atoms": "Si2–O4", "group": "OH", "length_ang": 1.706, "bond_order": 0.65, "charge": -0.9, "hydrogen_bonds_accepted": 0, "angle_from_the_leaving_atom": 80}, {"atoms": "Si2–O9", "group": "O(P)", "length_ang": 1.819, "bond_order": 0.49, "charge": -0.97, "hydrogen_bonds_accepted": 0, "angle_from_the_leaving_atom": 84}], "other_changing_bonds": [{"atoms": "O5–H20", "length_ang": 1.021, "bond_order": 0.65}, {"atoms": "O7–H20", "length_ang": 1.566, "bond_order": 0.16}]}, {"point": "the products' complex", "molecules": "SiCH₇PO₆ + SiH₄O", "free_energy_at_25_C_kJ_per_mol": {"ωB97M-V": 18.5, "PBE0-D3(BJ)": 12.2, "r²SCAN-D4": 13.8, "LC-ωPBE-D3(BJ)": 16.3, "CCSD(T)": 19.8, "ωB97M-V in C-PCM": 19.7}, "energy_without_thermal_terms_by_ωB97M-V_kJ_per_mol": -32.9, "centre": "Si2", "centre's_charge": 1.86, "centre's_neighbours": [{"atoms": "Si2–O5", "group": "OH(Si), which leaves", "length_ang": 3.848, "bond_order": 0, "charge": -0.88, "hydrogen_bonds_accepted": 1}, {"atoms": "Si2–C1", "group": "CH₃", "length_ang": 1.829, "bond_order": 0.83, "charge": -0.94}, {"atoms": "Si2–O3", "group": "OH", "length_ang": 1.634, "bond_order": 0.79, "charge": -0.9, "hydrogen_bonds_accepted": 0}, {"atoms": "Si2–O4", "group": "OH", "length_ang": 1.654, "bond_order": 0.72, "charge": -0.87, "hydrogen_bonds_accepted": 1}, {"atoms": "Si2–O10", "group": "O(P)", "length_ang": 1.664, "bond_order": 0.65, "charge": -0.97, "hydrogen_bonds_accepted": 0}], "imaginary_modes_counted_as_real_per_cm": ["19i"]}], "barrier": {"at_25_C_kJ_per_mol": {"ωB97M-V": 99.0, "PBE0-D3(BJ)": 97.5, "r²SCAN-D4": 97.7, "LC-ωPBE-D3(BJ)": 96.5, "CCSD(T)": 104.1, "ωB97M-V in C-PCM": 97.1}, "range_over_the_methods_kJ_per_mol": 7.6, "that_range_as_percent_of_ωB97M-V's_barrier": 8, "by_ωB97M-V_it_runs": "from the separate reactants to saddle 1", "its_parts_by_ωB97M-V_kJ_per_mol": {"energy_in_a_vacuum": -4.5, "the_continuum": 41.3, "zero_point_energy": 8.8, "thermal_enthalpy": -2.3, "minus_T_times_entropy": 55.6}, "the_same_rise_by_the_structures'_B3LYP-D4_kJ_per_mol": 104.2}, "rates": [{"celsius": 25, "barrier_by_ωB97M-V_kJ_per_mol": 99.0, "log10_of_the_rate_per_second_with_1_mol_per_L_of_etchant": {"ωB97M-V": -4.5, "PBE0-D3(BJ)": -4.3, "r²SCAN-D4": -4.3, "LC-ωPBE-D3(BJ)": -4.1, "CCSD(T)": -5.4, "ωB97M-V in C-PCM": -4.2}, "log10_of_the_dilute_rate_constant_from_the_separate_reactants_by_ωB97M-V_L_per_mol_s": -4.5}, {"celsius": 80, "barrier_by_ωB97M-V_kJ_per_mol": 109.5, "log10_of_the_rate_per_second_with_1_mol_per_L_of_etchant": {"ωB97M-V": -3.3, "PBE0-D3(BJ)": -3.1, "r²SCAN-D4": -3.1, "LC-ωPBE-D3(BJ)": -3.0, "CCSD(T)": -4.1, "ωB97M-V in C-PCM": -3.1}}, {"celsius": 160, "barrier_by_ωB97M-V_kJ_per_mol": 124.7, "log10_of_the_rate_per_second_with_1_mol_per_L_of_etchant": {"ωB97M-V": -2.1, "PBE0-D3(BJ)": -1.9, "r²SCAN-D4": -1.9, "LC-ωPBE-D3(BJ)": -1.8, "CCSD(T)": -2.7, "ωB97M-V in C-PCM": -1.9}}], "net_reaction": {"about": "That bond's reaction with the neutral reagent, between separate molecules in the continuum with no explicit water, each at 1 mol/L but for water, which is pure. Against eight measured equilibria, ωB97M-V's net reactions are 28 kJ/mol (109%) too favourable for the four in which HF replaces a borate's OH, and 6 (47%) off on average for the rest.", "smiles": "C[Si](O)(O)O[SiH3] + O=P(O)(O)O >> C[Si](O)(O)OP(=O)(O)O + O[SiH3]", "free_energy_at_25_C_kJ_per_mol": {"ωB97M-V": 5.0, "PBE0-D3(BJ)": 4.6, "r²SCAN-D4": 5.5, "LC-ωPBE-D3(BJ)": 4.6, "CCSD(T)": 5.8, "ωB97M-V in C-PCM": 3.8}, "energy_without_thermal_terms_by_ωB97M-V_kJ_per_mol": 1.0}, "other_saddles_or_held_points": {"about": "These are the structures' own B3LYP-D4 energies, with no thermal terms, above the reactants' complex. None is on the paths above.", "list": [{"between": ["the reactants' complex", "an adduct"], "is_a_saddle": true, "energy_kJ_per_mol": 97.5, "changing_bonds_ang": ["Si–O 1.85", "O–H 2.92"]}, {"between": ["the reactants' complex", "an adduct"], "is_a_saddle": true, "energy_kJ_per_mol": 100.2, "changing_bonds_ang": ["Si–O 1.94", "O–H 1.12", "O–H 1.33"]}, {"between": ["the products' complex", "an adduct"], "is_a_saddle": true, "energy_kJ_per_mol": 105.7, "changing_bonds_ang": ["Si–O 1.92", "Si–O 1.79"]}, {"between": ["the products' complex", "an adduct"], "is_a_saddle": true, "energy_kJ_per_mol": 127.9, "changing_bonds_ang": ["Si–O 1.99", "O–H 1.31"]}]}, "starts_in_the_search": 10576, "series": ["Si–OSiH₃, with OH or CH₃ on the centre, in which what changes is the number of CH₃ groups on the centre", "Si(OH)₂R–OSiH₃, in which what changes is the group R on the centre", "Si(CH₃)(OH)₂–OSiH₃ with each etchant"], "structures_ang": {"the separate cluster": ["C -0.397 -0.706 -1.971", "Si 0.187 -0.639 -0.228", "O 1.637 -1.423 -0.179", "O -0.876 -1.294 0.856", "O 0.368 0.902 0.288", "Si 0.000 2.008 1.450", "H -0.552 -1.749 -2.290", "H -1.351 -0.166 -2.078", "H 0.341 -0.245 -2.646", "H 2.095 -1.509 0.671", "H -1.137 -2.221 0.750", "H 0.542 1.575 2.761", "H 0.614 3.298 1.059", "H -1.471 2.168 1.558"], "the reactants' complex": ["C -0.263 2.611 -1.830", "Si -0.093 1.104 -0.796", "O -1.364 0.048 -0.962", "O -0.203 1.410 0.831", "O 1.307 0.352 -1.134", "Si 2.358 -0.908 -0.973", "O 0.141 -2.148 1.408", "P -1.230 -1.745 2.111", "O -1.021 -0.298 2.697", "O -1.712 -2.674 3.147", "O -2.203 -1.658 0.883", "H -0.253 2.345 -2.899", "H -1.207 3.132 -1.607", "H 0.574 3.303 -1.641", "H -1.927 -1.019 0.160", "H 0.392 2.067 1.225", "H 1.699 -2.172 -1.372", "H 3.509 -0.642 -1.867", "H 2.828 -1.001 0.429", "H 0.917 -2.164 1.996", "H -0.702 0.383 2.035", "H -1.549 -0.324 -1.839"], "saddle 1": ["C 0.459 2.037 0.219", "Si 0.673 0.280 0.779", "O 2.267 -0.120 1.161", "O 0.213 0.202 2.419", "O -1.065 -0.440 0.588", "Si -2.093 -0.891 1.878", "O -1.306 -0.772 -1.928", "P 0.168 -0.698 -2.152", "O 0.948 -0.493 -0.844", "O 0.613 0.416 -3.187", "O 0.664 -2.020 -2.848", "H -0.463 2.155 -0.373", "H 1.305 2.337 -0.418", "H 0.407 2.729 1.074", "H 2.830 -0.312 0.398", "H 0.931 0.051 3.050", "H -2.519 0.284 2.657", "H -1.491 -1.957 2.696", "H -3.259 -1.440 1.145", "H -1.370 -0.606 -0.372", "H 1.616 -2.075 -3.047", "H 0.469 1.334 -2.895"], "the products' complex": ["C 1.685 -2.858 -0.901", "Si 0.670 -1.637 0.006", "O 0.076 -2.329 1.363", "O 1.453 -0.220 0.347", "O 0.400 2.195 -0.221", "Si 0.150 3.309 0.994", "O -2.979 -0.932 -1.787", "P -1.898 -0.291 -1.019", "O -2.183 -0.101 0.534", "O -0.573 -1.125 -0.974", "O -1.536 1.114 -1.612", "H 1.099 -3.764 -1.121", "H 2.043 -2.430 -1.850", "H 2.561 -3.150 -0.299", "H -0.472 -1.808 1.971", "H 2.219 -0.226 0.942", "H -0.475 2.661 2.172", "H 1.436 3.927 1.398", "H -0.755 4.329 0.423", "H -0.801 1.602 -1.121", "H -3.002 0.378 0.750", "H 0.882 1.357 0.006"]}, "run_times": ["search by a learned potential (OrbMol-v2) plus a model of solvation, 3 runs (14 to 22 atoms): 89 to 1,136 s each on 16 vCPUs (AMD EPYC, Intel Xeon).", "convergence of saddles, with the descents to their ends, by B3LYP-D4 in C-PCM water, in PySCF, 5 runs (22 atoms): 353 to 659 s each on 8 vCPUs (AMD EPYC, Intel Xeon).", "relaxation of the lowest candidates by B3LYP-D4 in C-PCM water, in PySCF, 3 runs (16 to 22 atoms): 241 to 396 s each on 8 vCPUs (AMD EPYC).", "vibrations by B3LYP-D4 in C-PCM water, in PySCF, 4 runs (16 to 22 atoms): 161 to 994 s each on 16 vCPUs (AMD EPYC, Intel Xeon).", "def2-TZVPD single points in PySCF, in four functionals in SMD water, and in ωB97M-V also in C-PCM and a vacuum, 10 runs (6 to 22 atoms): 39 to 2,549 s each on 4 vCPUs (AMD EPYC, Intel Xeon).", "relaxation of the lowest candidates by B3LYP-D4 in C-PCM water, in PySCF, 3 runs (6 to 14 atoms): 17 to 193 s each on 4 vCPUs (AMD EPYC).", "vibrations by B3LYP-D4 in C-PCM water, in PySCF, 3 runs (6 to 14 atoms): 21 to 393 s each on 4 vCPUs (AMD EPYC).", "search by a learned potential (OrbMol-v2) plus a model of solvation, 2 runs (6 to 8 atoms): 18 to 161 s each on 4 vCPUs (AMD EPYC)."]}